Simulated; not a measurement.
{"formula": "CaLaGa3O7", "space_group": "Cmm2", "property": "orbital make-up of the electronic states", "method": {"name": "r²SCAN, with Löwdin's projections of the states", "program": "our DFT code", "known_error": "In our tests on 61 crystals, our DFT code and VASP agreed within 0.05 eV on a centre and 1 point on a share nine times in ten, but another choice of orbitals often changes a share by 10 to 60% of itself, and typically moves a centre by 0.1 eV, or by 0.3 for an early metal's d and 0.7 for a metal's p."}, "notes": ["Our DFT code projects the states on free atoms' orbitals, made orthogonal by Löwdin's method, and our own script averages over energy, so counts and shares are approximate.", "A shell's centre is the mean energy of the middle 80% of its filled states, over all its element's atoms, and its marks are the means around their 10% and 90% points. Its count includes its share of the bonds, so a formally empty shell has one too.", "What a shell has below the lowest energy that is counted, as in the 2s bands of N, O and F, is left out, so its count can be short.", "Energies are from the valence-band top, and states are counted down to −12 eV, or −17 for Ga 4s. A shell may have gaps between its marks, so its centre is a mean and needn't be a level. Weight in a distant band can pull a mark far out, and the centre too.", "The shares of the highest filled and the lowest empty state are means over any states that are degenerate with them. Those within 0.3 eV can differ, since a flatter band nearby can outweigh that state.", "The empty d shell of Ca is projected on for the shares, and not for the counts.", "The d shells of Ca and La are wide enough to take in part of the neighbours' states, so their weight in the filled states can be too high.", "The f shell of La is empty in the free atom, so its count is mixed in from other states, and its weight in the filled states depends much on the projection.", "The remaining notes are on the crystal's structure and ground state.", "The gap in r²SCAN is typically 20 to 30% too narrow, by our tests."], "caution": "Some of these results are doubtful; see the notes after them.", "structure": {"cell": {"a": 11.117, "b": 11.372, "c": 5.267}, "sites": [["Ca", "4d", 0.1589, 0, 0], ["La", "4e", 0, 0.3357, 0.0256], ["Ga", "4c", 0.25, 0.25, 0.5288], ["Ga", "4d", 0.3514, 0, 0.5524], ["Ga", "4e", 0, 0.14, 0.4822], ["O", "2a", 0, 0, 0.3125], ["O", "2b", 0, 0.5, 0.7105], ["O", "4d", 0.3608, 0, 0.2108], ["O", "4e", 0, 0.1399, 0.8239], ["O", "8f", 0.124, 0.2179, 0.3166], ["O", "8f", 0.2139, 0.3756, 0.733]], "relaxed_in": "r²SCAN", "starting_structure": "a calculated one from the Materials Project"}, "values": {"filled_shells": {"La 5d": {"electrons_per_atom": 1.1, "centre_eV": -2.11, "lower_mark_eV": -4.3, "upper_mark_eV": -0.8}, "La 4f": {"electrons_per_atom": 0.2, "centre_eV": -1.33, "lower_mark_eV": -3.6, "upper_mark_eV": -0.3}, "Ga 4s": {"electrons_per_atom": 0.5, "centre_eV": -4.94, "lower_mark_eV": -7.3, "upper_mark_eV": -3.4}, "Ga 4p": {"electrons_per_atom": 0.8, "centre_eV": -2.87, "lower_mark_eV": -5.4, "upper_mark_eV": -1.5}, "O 2p": {"electrons_per_atom": 5.0, "centre_eV": -1.69, "lower_mark_eV": -4.2, "upper_mark_eV": -0.4}}, "shares_within_0.3_eV_of_the_valence_band_top_percent": {"O 2p": 94, "Ca 3d": 1, "La 4f": 1, "La 5d": 1, "the rest": 3}, "shares_within_0.3_eV_of_the_conduction_band_bottom_percent": {"Ga 4s": 18, "O 2p": 13, "Ga 4p": 2, "La 5d": 2, "Ca 3d": 1, "La 4f": 1, "the rest": 63}, "shares_of_the_highest_filled_state_percent": {"O 2p": 93, "La 4f": 1, "Ca 3d": 1, "the rest": 4}, "shares_of_the_lowest_empty_state_percent": {"Ga 4s": 18, "O 2p": 10, "Ca 3d": 1, "La 5d": 1, "Ga 4p": 1, "the rest": 68}}, "ground_state": {"method": "r²SCAN", "program": "our DFT code", "energy_above_hull_meV_per_atom": 2, "magnetic_order": "none"}, "notes_on_the_results": {"notes": ["The rest of the states lies in shells that aren't named, such as most elements' outer s, or in no orbital, as between the atoms. At the conduction-band bottom it is so large that the named shells are a poor description. Most metals' empty p shells aren't projected on, so their neighbours' counts and shares take in part of that weight."]}, "run_times": {"this_property": ["Our DFT code, r²SCAN single point with density of states, 2 runs (24 atoms, 80 k-points, 539-point k-mesh for the density of states): 54 to 85 s each on 16 vCPUs (AMD EPYC).", "Of these, the runs added for the analysis of the shells (methods run: r²SCAN) used 14 vCPU-minutes.", "Of these, the runs added for the analysis of the band edges (methods run: r²SCAN) used 23 vCPU-minutes.", "A calculation may also rest on runs that weren't added for it."]}}